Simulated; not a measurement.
{"formula": "Cs2OsCl4F2", "space_group": "I4/mmm", "property": "relaxed structure and formation energy", "method": {"name": "r²SCAN+rVV10", "program": "dft"}, "notes": ["A learned potential took the relaxation's first steps, and DFT finished it. No distortion of lower symmetry was looked for, except any that an order of spins or orbitals brings, so the crystal may be unstable against one.", "The values with spin–orbit coupling rest on a further run, with no atom moved and the spins started along c. All the others leave it out.", "The hull is built from a list of measured and predicted phases of these elements, in the same method. Most of those were relaxed by a learned potential and then loosely by DFT, which in a few left the potential's cell as it was.", "In our tests the cohesive energies of 22 transition metals missed by 0.4 eV per atom on average, and a compound carries its elements' errors in proportion.", "The formation energy is relative to bcc Cs, hcp Os, Cl₂ molecules and F₂ molecules.", "Our list of phases has no other structure of this formula, so none was compared.", "Its gap is called direct or indirect in the zone of the magnetic cell, which is twice as large as the crystal's primitive cell and folds its bands.", "Without a U, the gap in r²SCAN+rVV10 of a compound with moments on an open d shell can be several times too narrow.", "With spin–orbit coupling a gap in r²SCAN+rVV10 is usually too narrow, so it needn't be nearer the real one than the gap without.", "The magnetic orders were compared without spin–orbit coupling, which is strong on Os, and can change which is lowest.", "r²SCAN+rVV10 can choose the wrong magnetic order, or give one to a crystal that really has none."], "caution": "Some of these results are doubtful; see the notes after them.", "structure": {"cell": {"a": 6.994, "c": 10.011}, "sites": [["Cs", "4d", 0, 0.5, 0.25], ["Os", "2a", 0, 0, 0], ["Cl", "8h", 0.238, 0.238, 0], ["F", "4e", 0, 0, 0.1912]], "relaxed_in": "r²SCAN+rVV10", "before_relaxation": {"source": "a calculated one, made by putting other elements into a structure from the Materials Project or the Crystallography Open Database and relaxing it with the learned potential PET-OMat", "space_group": "I4/mmm", "cell": {"a": 7.336, "c": 10.276}, "sites": [["Cs", "4d", 0, 0.5, 0.25], ["Os", "2a", 0, 0, 0], ["Cl", "8h", 0.2281, 0.2281, 0], ["F", "4e", 0, 0, 0.1888]]}}, "values": {"formation_energy_eV_per_atom": -1.889, "energy_above_hull_meV_per_atom": 5, "cohesive_energy_eV_per_atom": 3.8, "band_gap_eV": 0.84, "gap_is_direct": false, "least_direct_gap_eV": 0.86, "density_g_per_cm3": 4.31, "volume_Å3_per_atom": 27.21, "magnetic_order": "antiferromagnetic", "kind_of_order_is_decided_in_this_method": true, "net_moment_μB_per_formula_unit": 0.0, "formation_energy_with_spin_orbit_eV_per_atom": -1.888, "band_gap_with_spin_orbit_eV": 0.57, "dimensions_of_bonding": 3, "is_polar": false, "nearest_neighbours_Å": {"Os–F": 1.91, "Os–Cl": 2.35, "Cs–Cl": 3.52}, "neighbours": {"Cs": "8 Cl at 3.52 Å and 4 F at 3.55 Å [distorted CsCl₈F₄ cuboctahedron]", "Os": "2 F at 1.91 Å (180° apart) and 4 Cl at 2.35 Å [OsF₂Cl₄ octahedron]", "Cl": "1 Os at 2.35 Å and 4 Cs at 3.52 Å", "F": "1 Os at 1.91 Å and 4 Cs at 3.55 Å"}, "lowest_mixture_of_other_formulas": [{"formula": "Cs2OsCl6", "space_group": "I4/mmm", "share_of_atoms": 0.667, "formation_energy_eV_per_atom": -1.555, "structure_is_by_analogy": true}, {"formula": "Cs2OsF6", "space_group": "P-3m1", "share_of_atoms": 0.333, "formation_energy_eV_per_atom": -2.573, "structure_is_by_analogy": true}], "energy_above_that_mixture_meV_per_atom": 5}, "notes_on_the_results": {"notes": ["By the formula's charges, its Os has four 5d electrons, and in an octahedron spin–orbit coupling usually leaves such an ion with no moment (J = 0). So the real crystal may well have no moments on Os, and no order of them. In our tests K₂OsBr₆ and Ba₂YIrO₆ kept their moments even with the coupling, though both are really non-magnetic (Warzanowski et al., doi:10.1103/PhysRevB.108.125120, 2023; and Hammerath et al., arXiv:1707.06027, 2017)."], "on_the_method": {"known_error": "On compounds with a large volume per atom in our tests, it missed measured formation enthalpies by 0.06 eV per atom and volumes by 1.7% on average. Its competing phases and elements may have used any of our builds. Put on one zero, their energies agreed within 0.13 meV per atom in nine of ten, but about one magnetic run in fifty ended in another state."}}, "run_times": {"relaxation_and_ground_state": ["r²SCAN+rVV10 single point, 7 runs: from 10 s (9 atoms, 75 k-points, spin-polarised) to 31 s (9 atoms, 200 k-points, spin-polarised) on 4 vCPUs, summing to 2.3 min.", "r²SCAN+rVV10 single point, 3 runs (18 atoms, spin-polarised): from 4 s (32 k-points, light settings) to 6 s (100 k-points) on 16 vCPUs (AMD EPYC), summing to 16 s.", "r²SCAN+rVV10 relaxation (9 atoms, 75 k-points, spin-polarised, 6 steps): 5 s on 16 vCPUs (AMD EPYC).", "r²SCAN+rVV10 single point with band energies, 3 runs (18 atoms, spin-polarised): from 9 s (36 k-points, bands at 10 k-points) to 19 s (100 k-points, bands at 40 k-points) on 16 vCPUs (AMD EPYC), summing to 38 s.", "r²SCAN+rVV10+SOC single point with band energies, 2 runs (18 atoms, 36 k-points): 21 s (bands at 10 k-points) and 33 s (with a search for the band edges over many further k-points) on 16 vCPUs.", "Together these used 39 vCPU-minutes."]}}